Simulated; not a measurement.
{"material": "Sb(0001) on Mg₂SiO₄(100) (olivine structure)", "family": "metal films on oxides and halides", "design": {"metal": "Sb(0001)", "substrate": "Mg2SiO4(100)"}, "interface": "Sb(0001) on Mg₂SiO₄(100) (olivine structure)", "metal_structure": "α-arsenic", "model": "A clean film on a clean face, at 0 K. It is strained to a common cell with at least six of its atoms to a layer, and never to a smaller one or a multiple of that, even where the two lattices match, so it usually meets the face at many different sites. The work of adhesion is the work to part them, or twice the metal's surface energy if that is less. The contact angle follows from it by the Young–Dupré equation.", "method": "r²SCAN+rVV10 with PAW at 450 eV, in the DFT code. The learned potential PET-MAD searched for the face's reconstruction and the film's placing, and DFT relaxed the lowest that it found, with the ceramic's lower half held and the film's outer layers rigid. There is no dipole correction. Each material's crystal and surface energy, and an insulator's band edges, were calculated once beforehand, and aren't among this design's timed runs.", "check_against_measurements": {"summary": "The work of adhesion was compared with published wetting, mostly read at second hand (Harding 1970, Ogino 1973, Li 1992, Gladkikh 2015, and others). Nearly all is of liquid drops, whose works were divided by 0.78, the median ratio of the liquids' measured tensions to the calculated surface energies. On 46 pairs, changes were 0.73 J/m² off, against 0.84 for predicting none, but changes of substrate alone were no better than predicting none, and Fe, Co and Ni on silica came out about 1 J/m² too low. So the least change is supported only for a change of metal. A single contact angle, fitted to all pairs, does better, at 0.60. Pairs that reacted in the laboratory were left out, though some are allowed here, such as Ti on MgO. The angle was not scored, and the height and the barrier are unchecked. Three pairs that were found later, on Y₂O₃ and BaTiO₃, were missed by 0.4 to 0.6 J/m², and leave those figures nearly as they are. Only 16 of the listed crystals were compared, so the rest are unchecked, as are films of Sb, Bi and compounds.", "properties": {"work of adhesion": {"bar": "missed, with an error in a change of 0.73 J/m² where at most 0.45 was allowed, and 73% of signs right where 80% were needed", "least_change_taken_as_resolved": "0.8 J/m²"}}, "failed": {"a work of adhesion's change between two substrates": "an error in a change of 0.68 J/m², against a bar of 0.45 and 0.60 for predicting no change"}}, "work_of_adhesion_J_per_m2": 0.38, "work_to_part_J_per_m2": 0.38, "work_to_part_before_sides_relax_J_per_m2": 0.44, "work_to_part_by_PET_MAD_J_per_m2": 0.27, "given_back_as_sides_relax_J_per_m2": {"film": 0.03, "ceramic": 0.03}, "contact_angle_degrees": 74, "metal_surface_energy_J_per_m2": 0.3, "ceramic_surface_energy_mean_of_both_faces_J_per_m2": 1.37, "first_layer_above_highest_ceramic_atom_angstrom": 2.55, "first_layer_to_nearest_ceramic_atom": {"Sb–Mg": {"least_angstrom": 2.97, "mean_angstrom": 3.39, "film_atoms": 7, "film_atoms_near_the_least": 4, "near_means_within_angstrom": 0.35}, "Sb–O": {"least_angstrom": 2.93, "mean_angstrom": 3.31, "film_atoms": 7, "film_atoms_near_the_least": 2, "near_means_within_angstrom": 0.35}, "Sb–Si": {"least_angstrom": 3.59, "mean_angstrom": 4.15, "film_atoms": 7, "film_atoms_near_the_least": 2, "near_means_within_angstrom": 0.35}}, "in_the_top_angstrom_of_a_cell_of_the_bare_face": "1 Mg, 2 O and 1 Si", "area_angstrom2": 113.0, "film_principal_strains": [0.0201, -0.0244], "angle_as_laid_between_film_shortest_in_plane_bond_and_face_shortest_repeat_degrees": 22.7, "k_mesh": [4, 2, 1], "electron_barrier_with_HSE06_edges_eV": 4.23, "ceramic_HSE06_gap_on_its_mesh_eV": 6.75, "barrier_range_over_the_middle_atoms_eV": 0.42, "barrier_definition": "The bulk's HSE06 conduction edge, lined up on the electrostatic potential at the slab's middle atoms, less the slab's r²SCAN+rVV10 Fermi level. The range is the span of those atoms' line-ups. That span is between single sites of a thin, relaxed slab, and isn't the mean's error. In 173 test designs the innermost atoms alone moved the mean by at most about 0.25 eV.", "bulk_HSE06_and_r2SCAN_edges_seconds_on_16_CPUs": 66, "crystals": ["Mg₂SiO₄ is indexed in Pnma, with a = 10.146 Å, b = 5.956 Å, c = 4.743 Å, as DFT relaxed it. It started from the Crystallography Open Database's entry 9014297, which PET-MAD relaxed first.", "Sb is indexed in R-3m, with a = 4.328 Å, c = 11.344 Å, as DFT relaxed it. It started from the Crystallography Open Database's entry 9009655, which PET-MAD relaxed first."], "structure_relaxed_by_PET_MAD": {"cell_angstrom": [[-5.956, 4.743, 0.0], [-11.911, -9.486, 0.0], [0.0, 0.0, 31.954]], "elements": ["Mg", "Mg", "Mg", "Mg", "O", "O", "O", "O", "O", "O", "O", "O", "Si", "Si", "Si", "Si", "O", "O", "O", "O", "O", "O", "O", "O", "Mg", "Mg", "Mg", "Mg", "Mg", "Mg", "Mg", "Mg", "O", "O", "O", "O", "O", "O", "O", "O", "Si", "Si", "Si", "Si", "O", "O", "O", "O", "O", "O", "O", "O", "Mg", "Mg", "Mg", "Mg", "Mg", "Mg", "Mg", "Mg", "O", "O", "O", "O", "O", "O", "O", "O", "Si", "Si", "Si", "Si", "O", "O", "O", "O", "O", "O", "O", "O", "Mg", "Mg", "Mg", "Mg", "Mg", "Mg", "Mg", "Mg", "O", "O", "O", "O", "O", "O", "O", "O", "Si", "Si", "Si", "Si", "O", "O", "O", "O", "O", "O", "O", "O", "Mg", "Mg", "Mg", "Mg", "Sb", "Sb", "Sb", "Sb", "Sb", "Sb", "Sb", "Sb", "Sb", "Sb", "Sb", "Sb", "Sb", "Sb", "Sb", "Sb", "Sb", "Sb", "Sb", "Sb", "Sb", "Sb", "Sb", "Sb", "Sb", "Sb", "Sb", "Sb", "Sb", "Sb", "Sb", "Sb", "Sb", "Sb", "Sb", "Sb", "Sb", "Sb", "Sb", "Sb", "Sb", "Sb"], "positions_angstrom": [[-7.447, -2.17, 5.5], [-13.403, -2.17, 5.5], [-13.403, -6.914, 5.5], [-7.447, 2.573, 5.5], [-9.093, -1.334, 5.678], [-9.093, -6.077, 5.678], [-15.049, -6.077, 5.678], [-3.137, -1.334, 5.678], [-11.757, -1.334, 5.678], [-11.757, -6.078, 5.678], [-5.801, 3.409, 5.678], [-5.801, -1.334, 5.678], [-10.425, -1.987, 6.356], [-10.425, -6.73, 6.356], [-4.469, 2.757, 6.356], [-4.469, -1.987, 6.356], [-10.424, -3.578, 6.511], [-16.38, -3.578, 6.511], [-4.469, 1.166, 6.511], [-10.424, 1.166, 6.511], [-7.447, -3.488, 6.859], [-13.402, -3.488, 6.859], [-13.402, -8.232, 6.859], [-7.447, 1.255, 6.859], [-11.864, 0.024, 7.341], [-11.864, -4.72, 7.341], [-17.819, -4.72, 7.341], [-5.908, 0.024, 7.341], [-8.986, -4.72, 7.342], [-14.941, -4.72, 7.342], [-3.03, 0.024, 7.342], [-8.986, 0.024, 7.342], [-10.424, -1.28, 7.875], [-10.424, -6.024, 7.875], [-4.469, 3.463, 7.875], [-4.469, -1.28, 7.875], [-7.446, -1.132, 8.245], [-7.446, -5.875, 8.245], [-13.402, -5.875, 8.245], [-1.491, -1.132, 8.245], [-7.446, -2.739, 8.363], [-13.402, -2.739, 8.363], [-13.402, -7.482, 8.363], [-7.446, 2.004, 8.363], [-8.743, -3.445, 9.05], [-14.699, -3.445, 9.05], [-2.788, 1.299, 9.05], [-8.743, 1.299, 9.05], [-6.149, -3.444, 9.05], [-12.104, -3.444, 9.05], [-12.104, -8.188, 9.05], [-6.149, 1.299, 9.05], [-10.422, -2.413, 9.618], [-10.422, -7.156, 9.618], [-4.467, 2.33, 9.618], [-4.467, -2.413, 9.618], [-7.444, -0.034, 10.232], [-7.451, -4.79, 10.214], [-13.398, -4.781, 10.23], [-1.48, -0.039, 10.227], [-9.13, -1.074, 10.745], [-9.134, -5.819, 10.754], [-15.077, -5.819, 10.748], [-3.16, -1.077, 10.748], [-11.718, -1.074, 10.747], [-11.719, -5.821, 10.756], [-5.756, 3.665, 10.748], [-5.751, -1.07, 10.741], [-10.425, -0.364, 11.445], [-10.426, -5.107, 11.454], [-16.373, -5.112, 11.447], [-4.455, -0.366, 11.443], [-10.432, -3.496, 11.525], [-10.42, -8.245, 11.525], [-4.457, 1.242, 11.522], [-4.456, -3.498, 11.519], [-7.445, -3.651, 11.885], [-13.408, -3.655, 11.93], [-1.469, 1.074, 11.939], [-7.436, 1.091, 11.945], [-5.991, -2.356, 12.449], [-11.954, -2.357, 12.48], [-11.933, -7.111, 12.489], [-5.981, 2.374, 12.483], [-8.895, -2.355, 12.455], [-14.86, -2.36, 12.486], [-14.839, -7.113, 12.469], [-8.89, 2.38, 12.481], [-10.423, -1.101, 12.949], [-10.424, -5.837, 12.964], [-16.371, -5.866, 12.94], [-4.456, -1.11, 12.941], [-7.44, -1.222, 13.27], [-13.404, -1.208, 13.288], [-13.39, -5.971, 13.292], [-7.436, 3.514, 13.314], [-7.443, -4.355, 13.408], [-13.408, -4.38, 13.441], [-1.476, 0.364, 13.458], [-7.434, 0.364, 13.458], [-8.78, -3.7, 14.063], [-14.768, -3.76, 14.104], [-2.815, 1.026, 14.115], [-8.778, 0.999, 14.138], [-6.102, -3.694, 14.053], [-12.08, -3.721, 14.117], [-12.036, -8.494, 14.131], [-6.08, 0.987, 14.133], [-10.416, -4.557, 14.418], [-16.382, -4.692, 14.449], [-4.431, 0.101, 14.429], [-10.447, 0.149, 14.414], [-18.392, -2.493, 17.121], [-14.111, -3.248, 17.189], [-15.897, 0.76, 17.375], [-21.085, -5.854, 17.096], [-22.652, -1.768, 17.088], [-23.441, -9.367, 17.304], [-25.237, -5.296, 17.087], [-16.467, -4.082, 18.699], [-18.207, -0.1, 18.817], [-13.864, -0.799, 18.753], [-19.036, -7.484, 18.476], [-20.72, -3.395, 18.6], [-27.448, -6.181, 18.776], [-23.27, -6.806, 18.697], [-20.509, -0.971, 21.162], [-16.255, -1.649, 21.162], [-12.001, -2.327, 21.162], [-23.061, -4.359, 21.162], [-18.807, -5.037, 21.162], [-25.614, -7.747, 21.162], [-21.36, -8.425, 21.162], [-18.524, -2.552, 22.672], [-14.27, -3.23, 22.672], [-15.971, 0.836, 22.672], [-21.076, -5.94, 22.672], [-22.778, -1.875, 22.672], [-23.628, -9.328, 22.672], [-25.33, -5.263, 22.672], [-16.538, -4.134, 24.944], [-18.24, -0.068, 24.944], [-13.986, -0.746, 24.944], [-19.091, -7.522, 24.944], [-20.792, -3.456, 24.944], [-27.599, -6.166, 24.944], [-23.345, -6.844, 24.944], [-20.509, -0.971, 26.454], [-16.255, -1.649, 26.454], [-12.001, -2.327, 26.454], [-23.061, -4.359, 26.454], [-18.807, -5.037, 26.454], [-25.614, -7.747, 26.454], [-21.36, -8.425, 26.454]]}, "structure_relaxed_by_DFT": {"cell_angstrom": [[-5.956, 4.743, 0.0], [-11.911, -9.486, 0.0], [0.0, 0.0, 31.954]], "elements": ["Mg", "Mg", "Mg", "Mg", "O", "O", "O", "O", "O", "O", "O", "O", "Si", "Si", "Si", "Si", "O", "O", "O", "O", "O", "O", "O", "O", "Mg", "Mg", "Mg", "Mg", "Mg", "Mg", "Mg", "Mg", "O", "O", "O", "O", "O", "O", "O", "O", "Si", "Si", "Si", "Si", "O", "O", "O", "O", "O", "O", "O", "O", "Mg", "Mg", "Mg", "Mg", "Mg", "Mg", "Mg", "Mg", "O", "O", "O", "O", "O", "O", "O", "O", "Si", "Si", "Si", "Si", "O", "O", "O", "O", "O", "O", "O", "O", "Mg", "Mg", "Mg", "Mg", "Mg", "Mg", "Mg", "Mg", "O", "O", "O", "O", "O", "O", "O", "O", "Si", "Si", "Si", "Si", "O", "O", "O", "O", "O", "O", "O", "O", "Mg", "Mg", "Mg", "Mg", "Sb", "Sb", "Sb", "Sb", "Sb", "Sb", "Sb", "Sb", "Sb", "Sb", "Sb", "Sb", "Sb", "Sb", "Sb", "Sb", "Sb", "Sb", "Sb", "Sb", "Sb", "Sb", "Sb", "Sb", "Sb", "Sb", "Sb", "Sb", "Sb", "Sb", "Sb", "Sb", "Sb", "Sb", "Sb", "Sb", "Sb", "Sb", "Sb", "Sb", "Sb", "Sb"], "positions_angstrom": [[-7.447, -2.17, 5.5], [-13.403, -2.17, 5.5], [-13.403, -6.914, 5.5], [-7.447, 2.573, 5.5], [-9.093, -1.334, 5.678], [-9.093, -6.077, 5.678], [-15.049, -6.077, 5.678], [-3.137, -1.334, 5.678], [-11.757, -1.334, 5.678], [-11.757, -6.078, 5.678], [-5.801, 3.409, 5.678], [-5.801, -1.334, 5.678], [-10.425, -1.987, 6.356], [-10.425, -6.73, 6.356], [-4.469, 2.757, 6.356], [-4.469, -1.987, 6.356], [-10.424, -3.578, 6.511], [-16.38, -3.578, 6.511], [-4.469, 1.166, 6.511], [-10.424, 1.166, 6.511], [-7.447, -3.488, 6.859], [-13.402, -3.488, 6.859], [-13.402, -8.232, 6.859], [-7.447, 1.255, 6.859], [-11.864, 0.024, 7.341], [-11.864, -4.72, 7.341], [-17.819, -4.72, 7.341], [-5.908, 0.024, 7.341], [-8.986, -4.72, 7.342], [-14.941, -4.72, 7.342], [-3.03, 0.024, 7.342], [-8.986, 0.024, 7.342], [-10.424, -1.28, 7.875], [-10.424, -6.024, 7.875], [-4.469, 3.463, 7.875], [-4.469, -1.28, 7.875], [-7.446, -1.132, 8.245], [-7.446, -5.875, 8.245], [-13.402, -5.875, 8.245], [-1.491, -1.132, 8.245], [-7.446, -2.739, 8.363], [-13.402, -2.739, 8.363], [-13.402, -7.482, 8.363], [-7.446, 2.004, 8.363], [-8.743, -3.445, 9.05], [-14.699, -3.445, 9.05], [-2.788, 1.299, 9.05], [-8.743, 1.299, 9.05], [-6.149, -3.444, 9.05], [-12.104, -3.444, 9.05], [-12.104, -8.188, 9.05], [-6.149, 1.299, 9.05], [-10.422, -2.413, 9.618], [-10.422, -7.156, 9.618], [-4.467, 2.33, 9.618], [-4.467, -2.413, 9.618], [-7.446, -0.035, 10.204], [-7.451, -4.785, 10.189], [-13.4, -4.781, 10.2], [-1.481, -0.04, 10.198], [-9.13, -1.072, 10.75], [-9.135, -5.819, 10.762], [-15.074, -5.816, 10.751], [-3.155, -1.074, 10.754], [-11.726, -1.074, 10.754], [-11.728, -5.82, 10.767], [-5.761, 3.668, 10.75], [-5.755, -1.067, 10.742], [-10.428, -0.365, 11.442], [-10.43, -5.11, 11.454], [-16.374, -5.114, 11.442], [-4.456, -0.368, 11.438], [-10.44, -3.5, 11.547], [-10.422, -8.247, 11.549], [-4.457, 1.24, 11.539], [-4.46, -3.499, 11.533], [-7.453, -3.652, 11.883], [-13.417, -3.662, 11.945], [-1.467, 1.071, 11.948], [-7.44, 1.092, 11.943], [-5.999, -2.351, 12.431], [-11.965, -2.35, 12.464], [-11.941, -7.106, 12.469], [-5.989, 2.379, 12.462], [-8.895, -2.348, 12.443], [-14.861, -2.354, 12.47], [-14.841, -7.112, 12.453], [-8.89, 2.385, 12.468], [-10.428, -1.108, 12.947], [-10.429, -5.846, 12.965], [-16.373, -5.875, 12.932], [-4.46, -1.115, 12.937], [-7.444, -1.218, 13.27], [-13.411, -1.208, 13.296], [-13.396, -5.979, 13.307], [-7.435, 3.51, 13.327], [-7.448, -4.351, 13.4], [-13.41, -4.386, 13.446], [-1.483, 0.361, 13.458], [-7.44, 0.368, 13.45], [-8.775, -3.689, 14.068], [-14.766, -3.768, 14.135], [-2.812, 1.031, 14.128], [-8.773, 1.01, 14.145], [-6.109, -3.684, 14.047], [-12.097, -3.72, 14.145], [-12.052, -8.498, 14.161], [-6.095, 0.997, 14.14], [-10.418, -4.538, 14.373], [-16.39, -4.696, 14.416], [-4.441, 0.125, 14.381], [-10.444, 0.172, 14.368], [-18.408, -2.394, 16.785], [-14.055, -3.141, 16.911], [-15.884, 0.821, 17.239], [-21.044, -5.918, 16.896], [-22.66, -1.788, 16.855], [-23.482, -9.339, 17.174], [-25.23, -5.314, 16.912], [-16.454, -4.017, 18.353], [-18.236, -0.073, 18.602], [-13.897, -0.777, 18.629], [-19.008, -7.502, 18.317], [-20.671, -3.384, 18.326], [-27.444, -6.128, 18.634], [-23.254, -6.78, 18.548], [-20.497, -0.936, 20.855], [-16.243, -1.614, 20.855], [-11.989, -2.291, 20.855], [-23.05, -4.324, 20.855], [-18.796, -5.002, 20.855], [-25.602, -7.712, 20.855], [-21.348, -8.389, 20.855], [-18.512, -2.517, 22.365], [-14.258, -3.195, 22.365], [-15.96, 0.871, 22.365], [-21.064, -5.905, 22.365], [-22.766, -1.839, 22.365], [-23.617, -9.293, 22.365], [-25.318, -5.227, 22.365], [-16.527, -4.098, 24.636], [-18.228, -0.032, 24.636], [-13.974, -0.71, 24.636], [-19.079, -7.486, 24.636], [-20.781, -3.42, 24.636], [-27.587, -6.131, 24.636], [-23.333, -6.808, 24.636], [-20.497, -0.936, 26.146], [-16.243, -1.614, 26.146], [-11.989, -2.291, 26.146], [-23.05, -4.324, 26.146], [-18.796, -5.002, 26.146], [-25.602, -7.712, 26.146], [-21.348, -8.389, 26.146]]}, "run_times": ["search of a film's placings with PET-MAD (154 atoms): 133 s on 16 vCPUs (AMD EPYC).", "r²SCAN+rVV10 relaxation of a slab, 5 runs (42 to 154 atoms): 68 to 457 s each on 16 vCPUs (AMD EPYC, Intel Xeon).", "r²SCAN+rVV10 levels of a slab (154 atoms): 111 s on 16 vCPUs (AMD EPYC)."]}